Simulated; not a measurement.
{"formula": "Mg2SnNb2O8", "space_group": "C2/c", "property": "elastic stiffness", "method": {"name": "r²SCAN, from the stresses under small strains with the atoms relaxed, at 0 K", "program": "dft", "known_error": "In our tests of r²SCAN on semiconductors and insulators without moments, the bulk modulus was typically 6% from the measured one (167 crystals), and the shear modulus 4%, mostly too high (57)."}, "notes": ["The values leave out spin–orbit coupling.", "The remaining notes are on the crystal's structure and ground state.", "The gap in r²SCAN is typically 20 to 30% too narrow, by our tests."], "caution": "Some of these results are doubtful; see the notes after them.", "structure": {"cell": {"a": 20.671, "b": 5.995, "c": 5.234, "beta": 91.21}, "sites": [["Mg", "8f", 0.2314, 0.1387, 0.2453], ["Sn", "4e", 0, 0.1991, 0.25], ["Nb", "8f", 0.1269, 0.3254, 0.7281], ["O", "8f", 0.0695, 0.1159, 0.6117], ["O", "8f", 0.0834, 0.4186, 0.032], ["O", "8f", 0.1926, 0.3889, 0.4504], ["O", "8f", 0.1957, 0.1456, 0.8825]], "relaxed_in": "r²SCAN", "starting_structure": "a calculated one from the Materials Project"}, "values": {"bulk_modulus_GPa": null, "shear_modulus_GPa": null, "young_modulus_GPa": null, "poisson_ratio": null, "elastically_stable": null, "elastic_constants_GPa": null, "density_g_per_cm3": 4.93}, "ground_state": {"method": "r²SCAN", "program": "dft", "energy_above_hull_meV_per_atom": 93, "magnetic_order": "none"}, "notes_on_the_results": {"notes": ["A strain of about 1% moves atoms by up to 0.33 Å, and that cell ends about 4 meV per atom below the relaxed crystal. So the crystal is unstable, or only a small barrier keeps it from a lower structure, and there are no reliable elastic constants. Atoms of the site Sn move furthest, one of them roughly along a, under the strain ε₂ = +1%, ε₄ = −1.5% (x along a and y in the plane of a and b).", "A linear fit to the stresses all the same gives, in GPa, C₁₁ = 193, C₁₂ = 36.6, C₁₃ = 90.5, C₂₂ = 138, C₂₃ = 66.1, C₃₃ = 222, C₄₄ = 15.6, C₅₅ = 39.0, C₆₆ = −17.1, C₁₅ = −6.6, C₂₅ = −21.3, C₃₅ = 13.8, C₄₆ = −47.1 (atoms relaxed under strains of about 1%, x along a and y in the plane of a and b). By those the crystal would be mechanically unstable, but such a fit can't show that it is. These numbers may be far off, and don't count as results.", "That fit includes the lower structure's stress, so its numbers aren't this crystal's."]}, "run_times": {"this_property": ["r²SCAN relaxation in a fixed cell for the elastic constants, 8 runs (26 atoms, 64 k-points): from 16 s (7 steps) to 1.9 min (10 steps) on 16 vCPUs, summing to 6.5 min."]}}